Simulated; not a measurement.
{"formula": "KH2SeI", "space_group": "Pmma", "property": "Bader charges", "method": {"name": "r²SCAN+rVV10, with Bader's analysis of the density", "program": "our DFT code", "known_error": "In our tests on over 100 crystals, our DFT code's and VASP's mean charges of an element differed by 0.01 e in the median, and by about 0.3 e at most, in perchlorates, where our DFT code's match a calculation with all the electrons."}, "notes": ["A Bader charge is not an oxidation state: in a salt it's usually smaller, and in an alloy it also counts how the atoms share the space.", "Our own script averages the atoms' charges, and gives any maximum of the density on a bond between two like atoms of a non-metal or metalloid to those atoms.", "The values leave out spin–orbit coupling.", "The remaining notes are on the crystal's structure and ground state.", "The gap in r²SCAN+rVV10 is typically 20 to 30% too narrow, by our tests.", "With spin–orbit coupling a gap in r²SCAN+rVV10 is usually too narrow, so it needn't be nearer the real one than the gap without."], "structure": {"cell": {"a": 9.48, "b": 4.925, "c": 6.567}, "sites": [["K", "2a", 0, 0, 0], ["H", "4k", 0.25, 0.2138, 0.468], ["Se", "2e", 0.25, 0, 0.626], ["I", "2f", 0.25, 0.5, 0.1005]], "relaxed_in": "r²SCAN+rVV10", "starting_structure": "a calculated one, made by putting other elements into a structure from the Materials Project or the Crystallography Open Database and relaxing it with the learned potential PET-OMat"}, "values": {"mean_charges_e": {"K": 0.84, "H": -0.04, "Se": 0.0, "I": -0.76}, "mean_basin_volumes_Å3": {"K": 23.3, "H": 8.2, "Se": 39.0, "I": 57.7}}, "ground_state": {"method": "r²SCAN+rVV10", "program": "our DFT code", "energy_above_hull_meV_per_atom": 42, "magnetic_order": "none"}, "notes_on_the_results": {"notes": ["The basins leave out 11% of the cell, where the density is under 0.001 electrons per bohr³."]}, "run_times": {"this_property": ["Our DFT code, r²SCAN+rVV10 single point with Bader charges (10 atoms, 120 k-points): 28 s on 4 vCPUs (Intel Xeon)."]}}